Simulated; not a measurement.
{"formula": "SrZrSiO5", "space_group": "C2/c", "property": "phonon spectrum", "method": {"name": "harmonic phonons by finite displacements in r²SCAN", "program": "Our DFT code for the forces and phonopy 4.13 for the interpolation, with our own scripts for the force constants and sums", "known_error": "In our tests of r²SCAN, 11 of 136 crystals with a measured structure had an imaginary mode, and in 7 crystals whose lowest mode was at 20i to 73i cm⁻¹, VASP's lay within 9 cm⁻¹ of it."}, "notes": ["The LO–TO splitting is from Born charges and ε∞ found by perturbation theory in our DFT code with r²SCAN.", "The optical frequencies at Γ are without the shift of the longitudinal modes.", "The zone's boundary is listed only where a wave doubles the cell.", "A negative frequency is an imaginary one.", "Wavevectors q are in the reciprocal axes of the conventional cell. After ≡ comes the shortest equivalent one.", "The remaining notes are on the crystal's structure and ground state.", "The gap in r²SCAN is typically 20 to 30% too narrow, by our tests."], "caution": "Some of these results are doubtful; see the notes after them.", "values": {"has_imaginary_modes": true, "most_imaginary_frequency_cm-1": -30, "most_imaginary_at": "q = (2/5, 0, −3/5)", "highest_frequency_cm-1": 986, "optical_frequencies_at_gamma_cm-1": [24, 40, 102, 124, 134, 151, 153, 155, 190, 200, 211, 216, 240, 247, 254, 268, 268, 279, 300, 302, 306, 307, 326, 370, 383, 415, 425, 481, 486, 509, 523, 524, 529, 542, 544, 554, 759, 826, 841, 844, 849, 859, 869, 885, 957], "highest_longitudinal_frequency_at_gamma_cm-1": 978, "frequencies_at_zone_boundary_cm-1": {"q = (1/2, 1/2, 1/2)": [15, 39, 95, 107, 112, 117, 129, 140, 143, 179, 182, 191, 206, 216, 217, 235, 241, 249, 266, 279, 282, 286, 310, 311, 321, 331, 375, 375, 410, 440, 466, 472, 490, 523, 531, 542, 559, 565, 695, 726, 841, 843, 848, 851, 869, 874, 922, 986], "q = (1/2, 1/2, 0)": [17, 50, 70, 85, 111, 123, 131, 141, 153, 172, 172, 190, 190, 193, 212, 219, 240, 254, 264, 264, 277, 303, 309, 314, 335, 340, 367, 376, 425, 436, 469, 488, 517, 525, 533, 537, 543, 549, 573, 770, 831, 847, 856, 862, 864, 871, 924, 982], "q = (1, 0, 0) ≡ (0, 1, 0)": [21, 39, 59, 103, 109, 116, 132, 151, 152, 171, 184, 192, 203, 207, 218, 232, 251, 256, 257, 265, 270, 291, 294, 306, 331, 346, 362, 370, 418, 454, 488, 497, 507, 511, 535, 544, 552, 552, 552, 753, 844, 850, 851, 853, 857, 887, 933, 980], "q = (0, 0, 1/2)": [37, 37, 77, 77, 102, 102, 123, 123, 154, 154, 191, 191, 211, 211, 236, 236, 249, 249, 261, 261, 303, 303, 307, 307, 318, 318, 390, 390, 410, 410, 479, 479, 515, 515, 531, 531, 551, 551, 723, 723, 834, 834, 853, 853, 876, 876, 961, 961], "q = (1, 0, 1/2) ≡ (0, 1, 1/2)": [42, 42, 99, 99, 115, 115, 145, 145, 174, 174, 183, 183, 204, 204, 227, 227, 258, 258, 272, 272, 282, 282, 301, 301, 320, 320, 372, 372, 439, 439, 471, 471, 507, 507, 533, 533, 561, 561, 696, 696, 843, 843, 856, 856, 868, 868, 959, 959]}, "dispersion_cm-1": {"(ζ, 0, 0)": {"ζ = 0": [0, 0, 0, 31, 40, 102, 132, 134, 153, 155, 177, 190, 200, 211, 216, 244, 247, 254, 268, 279, 300, 301, 305, 306, 326, 370, 383, 398, 415, 425, 486, 486, 509, 523, 529, 530, 543, 550, 554, 759, 841, 845, 846, 859, 869, 885, 957, 957], "ζ = 1/2*": [25, 46, 74, 77, 96, 122, 146, 150, 151, 159, 173, 189, 190, 209, 210, 234, 236, 262, 265, 278, 288, 295, 303, 312, 325, 328, 366, 382, 429, 432, 477, 482, 500, 514, 530, 543, 546, 561, 565, 770, 835, 842, 855, 857, 873, 873, 947, 958], "ζ = 1": [21, 39, 59, 103, 109, 116, 132, 151, 152, 171, 184, 192, 203, 207, 218, 232, 251, 256, 257, 265, 270, 291, 294, 306, 331, 346, 362, 370, 418, 454, 488, 497, 507, 511, 535, 544, 552, 552, 552, 753, 844, 850, 851, 853, 857, 887, 933, 980]}, "(0, ζ, 0)": {"ζ = 0": [0, 0, 0, 24, 40, 102, 124, 135, 151, 153, 155, 190, 200, 211, 216, 240, 247, 256, 268, 268, 300, 301, 304, 307, 326, 336, 370, 415, 416, 462, 481, 485, 522, 524, 529, 542, 543, 550, 554, 759, 826, 845, 849, 853, 859, 885, 957, 978], "ζ = 5/12*": [-6, 30, 48, 65, 96, 120, 131, 144, 148, 151, 159, 182, 196, 210, 221, 230, 232, 257, 260, 271, 290, 296, 309, 315, 330, 331, 373, 396, 415, 456, 481, 502, 514, 516, 528, 546, 547, 551, 556, 755, 831, 848, 851, 851, 855, 889, 949, 981], "ζ = 1/2*": [1, 34, 54, 74, 93, 134, 136, 146, 147, 155, 161, 180, 190, 212, 221, 230, 230, 256, 257, 271, 285, 295, 309, 315, 331, 333, 372, 389, 415, 456, 481, 505, 511, 514, 528, 546, 548, 552, 556, 754, 833, 849, 851, 852, 854, 890, 946, 981], "ζ = 1": [21, 39, 59, 103, 109, 116, 132, 151, 152, 171, 184, 192, 203, 207, 218, 232, 251, 256, 257, 265, 270, 291, 294, 306, 331, 346, 362, 370, 418, 454, 488, 497, 507, 511, 535, 544, 552, 552, 552, 753, 844, 850, 851, 853, 857, 887, 933, 980]}, "(0, 0, ζ)": {"ζ = 0": [0, 0, 0, 40, 40, 102, 129, 134, 151, 153, 155, 199, 200, 211, 224, 247, 254, 259, 268, 279, 300, 301, 302, 306, 317, 326, 370, 383, 415, 425, 485, 488, 509, 523, 529, 535, 543, 554, 676, 759, 827, 841, 845, 859, 869, 885, 957, 960], "ζ = 1/4*": [31, 36, 49, 54, 79, 109, 122, 129, 155, 157, 162, 195, 204, 216, 228, 244, 250, 256, 256, 279, 299, 302, 305, 306, 317, 323, 380, 385, 411, 421, 475, 497, 503, 520, 532, 532, 545, 554, 691, 750, 830, 838, 848, 857, 871, 881, 958, 961], "ζ = 1/2": [37, 37, 77, 77, 102, 102, 123, 123, 154, 154, 191, 191, 211, 211, 236, 236, 249, 249, 261, 261, 303, 303, 307, 307, 318, 318, 390, 390, 410, 410, 479, 479, 515, 515, 531, 531, 551, 551, 723, 723, 834, 834, 853, 853, 876, 876, 961, 961]}}, "density_of_states": {"bin_width_cm-1": 50, "percent_of_modes": [4, 4, 9, 9, 9, 11, 8, 4, 4, 5, 8, 4, 1, 1, 1, 1, 5, 8, 2, 2], "percent_imaginary": 0.2}, "mean_frequency_cm-1": null, "zero_point_energy_meV_per_atom": null, "vibrational_entropy_J_per_K_mol_atoms": null, "isochoric_heat_capacity_J_per_K_mol_atoms": null}, "structure": {"cell": {"a": 6.883, "b": 9.187, "c": 7.451, "beta": 113.41}, "sites": [["Sr", "4e", 0, 0.3348, 0.25], ["Zr", "4a", 0, 0, 0], ["Si", "4e", 0, 0.683, 0.25], ["O", "4e", 0, 0.078, 0.25], ["O", "8f", 0.0968, 0.2138, 0.6245], ["O", "8f", 0.1792, 0.4264, 0.9017]], "relaxed_in": "r²SCAN", "starting_structure": "a calculated one from the Alexandria database"}, "ground_state": {"method": "r²SCAN", "program": "our DFT code", "energy_above_hull_meV_per_atom": 18, "magnetic_order": "none"}, "notes_on_the_results": {"notes": ["The force constants are from frozen waves at 6 distinct wavevectors, on a superlattice that is at least 11 Å across. One more wave was calculated, where the interpolation was imaginary.", "There are imaginary modes at 1 of the 7 wavevectors that were calculated. The lowest calculated mode is 30i cm⁻¹ at q = (2/5, 0, −3/5). It has 76% of its kinetic energy on Sr and 15% on O. Sr moves furthest. So the crystal would distort at 0 K, unless zero-point motion prevents it. Heat can make such a structure stable, which harmonic phonons can't show.", "The sums over the modes don't count as values, since they need every mode to be real. With every imaginary mode, which is 0.2% of all, taken as a real one of the same size, the sums over the zone give a mean frequency of 403 cm⁻¹, a zero-point energy of 74.9 meV per atom, and at 298 K an entropy of 19.6 and a heat capacity of 18.0 J/(K·mol of atoms). The lowest gap in the spectrum runs from 772 to 826 cm⁻¹.", "The dispersion's lines are in the reciprocal axes of the conventional cell, and run from Γ up to the wave that doubles the primitive cell. A point with * is interpolated, which is least sure for the lowest branches, and can make a real mode imaginary. At ζ = 0 the longitudinal modes have their shift for that direction. Here the interpolation may well make the lowest modes too soft."]}, "run_times": {"this_property": ["Our DFT code, r²SCAN single point, 32 runs (16 atoms): from 15 s (4×4×4 k-mesh) to 28 s (75 k-points) on 4 vCPUs (AMD EPYC), summing to 10 min.", "Our DFT code, r²SCAN single point, 104 runs: from 10 s (32 atoms, 32 k-points) to 47 s (80 atoms, 15 k-points) on 16 vCPUs (AMD EPYC), summing to 28 min.", "Our DFT code, r²SCAN DFPT permittivity and Born charges with their ground state (16 atoms, 45 k-points, further k-points of its own for the field's response): 13 s on 16 vCPUs (AMD EPYC).", "phonopy, phonon spectrum and thermal properties from given force constants (16 atoms): 5 s on 4 vCPUs (AMD EPYC).", "phonopy, phonon density of states from given force constants (16 atoms): 3 s on 4 vCPUs (AMD EPYC).", "phonopy, phonon dispersion from given force constants (16 atoms): 2 s on 4 vCPUs (AMD EPYC).", "Together these used 8.1 vCPU-hours."]}}